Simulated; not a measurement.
{"formula": "RhPtGa4", "space_group": "I4_1/amd", "property": "optical response and colour of a metal", "method": {"name": "r²SCAN", "program": "dft", "known_error": "In our tests on 21 metals, its reflectance near 633 nm missed the measured one by 4 percentage points in the median, but by 19 to 28 in copper, TiN and AuAl₂, and in an earlier test by 38 in VN."}, "notes": ["The spectrum is that of independent particles, without local fields or spin–orbit coupling. The free electrons' damping isn't calculated, but taken as 0.1 eV. The transitions between bands are smeared by 0.1 eV, and their lifetimes, which would smooth peaks and dips, are left out.", "A reflectance is a flat surface's at normal incidence, and the colour is that of its mirror reflection in daylight. They and ε are means over polarisations. The film is free-standing and has that mean ε, and the sunlight is AM1.5G. The sphere is far smaller than the wavelength, and a value for a range is a mean over photon energy. The dip is the lowest clear local minimum from 390 to 750 nm, and its place is only rough.", "The lowest plasmon is taken as the first energy at which ε₁ rises through zero with an ε₂ under 2, or under 5 if that zero is sharp. The strongest peak of energy loss can lie far higher. Over 8 eV ε₁ often grazes zero, so the plasmon can be many eV wide, and another zero could have counted. Its energy hasn't been tested against measurement."], "values": {"unscreened_plasma_energy_of_free_electrons_eV": 6.96, "polarisation_of_plasmon_and_onset": "none, as they are those of the mean ε", "lowest_plasmon_eV": 14.97, "interband_onset_eV": null, "reflectance_percent": {"450 nm": 41, "550 nm": 62, "633 nm": 83, "650 nm": 84}, "permittivity_at_633_nm": {"ε1": -13, "ε2": 5.2}, "dip_in_reflectance": {"wavelength_nm": 440, "reflectance_percent": 40}, "interband_ε2": {"0.5 eV": 66, "0.75 eV": 32, "1 eV": 26, "1.25 eV": 19, "1.5 eV": 10, "2 eV": 4.4, "3 eV": 9.3, "5 eV": 3.9}, "plasmonic_quality_−ε1/ε2_at_633_nm": 2.5, "colour_CIELAB": {"L*": 84, "a*": 10, "b*": 23, "C*": 25}, "sunlight_absorbed_by_an_opaque_piece_percent": 24, "daylight_through_a_10_nm_film_percent": 51, "width_of_hyperbolic_range_eV": 0.0, "absorption_of_a_small_sphere_in_water_um2_per_um3": {"400 to 700 nm": 27, "700 to 1350 nm": 1.9}, "mean_interband_ε2_from_800_to_2500_nm": 27}, "structure": {"origin_choice": 2, "cell": {"a": 5.896, "c": 11.767}, "sites": [["Rh", "4a", 0, 0.75, 0.125], ["Pt", "4b", 0, 0.25, 0.375], ["Ga", "16f", 0.2421, 0, 0]], "relaxed_in": "r²SCAN", "starting_structure": "a calculated one from the Alexandria database"}, "ground_state": {"method": "r²SCAN", "program": "dft", "energy_above_hull_meV_per_atom": 52, "magnetic_order": "none"}, "notes_on_the_results": {"notes": ["The DFT code found the electrons' ground state again for the spectrum, with its own PAW datasets, at the structure that an earlier build had relaxed. The spectrum's ε₁ includes, at each photon energy, the part from the empty bands above those that are summed, and from the atoms' cores where their datasets allow that.", "The free electrons' plasma energy is 6.96 eV (6.9 across c and 7.0 along c). The mean ε₁ first rises through zero at 2.87 eV, but with an ε₂ of 8.9 that is too damped to count as a plasmon. The lowest zero that is sharp, or has little loss, is the plasmon at 14.97 eV.", "Up to 8 eV, the mean ε₂ of the transitions between bands has local peaks of 13 at 3.8 eV and 6.0 at 6.3 eV. It is already over 1 at 0.3 eV, the lowest energy that is looked at, so no onset is given. A clear window, in which it stays under 1 just above the plasmon, is looked for only where the plasmon lies under 5 eV.", "Between 0.5 and 5 eV, a small sphere of it in water absorbs with its most prominent peak at 4.92 eV, where its cross-section for each volume is 117 μm² per μm³ and ε is −2.4 + 4.1i. The sphere's plasmon needs ε₁ near −3.5 and a small ε₂.", "From 5.98 eV to 6.16 eV, ε₁ is negative for one polarisation and positive for another, and that is the widest of several such stretches. But to count as hyperbolic it has to be larger in size than ε₂ in both, and no such range is 0.05 eV wide. Within that stretch it comes nearest at 6.09 eV, where ε is 0.21 + 5.4i across c and −0.22 + 5.3i along c.", "The remaining notes are on the crystal's structure and ground state.", "The crystal's relaxation began in space group Fddd with 12 atoms in the primitive cell, and ended within 0.03 Å of the higher symmetry of space group I4_1/amd."]}, "run_times": {"this_property": ["r²SCAN single point with independent-particle optics (12 atoms, 288 k-points, 84 empty bands, k·p interpolation between 144 of the k-points): 1.8 min on 16 vCPUs (Intel Xeon)."]}}